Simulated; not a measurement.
{"formula": "CdInBr3", "space_group": "Pnma", "property": "phonon spectrum", "method": {"name": "harmonic phonons by finite displacements in r²SCAN+rVV10", "program": "The DFT code for the forces and phonopy 4.13 for the interpolation, with our own scripts for the force constants and sums", "known_error": "In our tests of r²SCAN on insulators without moments, the highest optical frequency at Γ, without any longitudinal shift, was typically 1.3% from the measured one (91 crystals) and the entropy at 298 K 1.2% (62), with nine in ten within about 6 and 4%, but one soft polar mode was 30% too low."}, "notes": ["The force constants are from frozen waves at 8 distinct wavevectors, on a superlattice that is at least 8 Å across.", "The LO–TO splitting is from Born charges and ε∞ found by perturbation theory with r²SCAN.", "The optical frequencies at Γ are without the shift of the longitudinal modes.", "The sums over the modes are given whether or not the crystal survives to each temperature, and leave out anharmonicity and thermal expansion.", "An instability between the calculated wavevectors could be missed, as could a weak one to a uniform strain.", "The Debye temperature is that of a Debye spectrum with the same mean frequency, and can lie far from the usual one, which rests on the sound waves.", "The dispersion's lines are in the reciprocal axes of the conventional cell, and run from Γ up to the wave that doubles the primitive cell. A point with * is interpolated, which is least sure for the lowest branches, and can make a real mode imaginary. At ζ = 0 the longitudinal modes have their shift for that direction. On a superlattice under 10 Å across, a low mode with * can be off by half or more, as one was in our test of HfVGe. Here the interpolation may well make the lowest modes too soft.", "Wavevectors q are in the reciprocal axes of the conventional cell.", "The remaining notes are on the crystal's structure and ground state.", "The gap of a halide in r²SCAN+rVV10 is typically 25 to 35% too narrow, by our tests."], "caution": "Some of these results are doubtful; see the notes after them.", "values": {"has_imaginary_modes": null, "highest_frequency_cm-1": 173, "optical_frequencies_at_gamma_cm-1": [24, 25, 27, 27, 34, 34, 34, 36, 36, 38, 43, 44, 45, 46, 46, 48, 49, 51, 60, 61, 62, 62, 62, 68, 69, 71, 73, 79, 79, 79, 80, 80, 81, 84, 86, 86, 90, 100, 106, 115, 119, 119, 120, 131, 131, 131, 139, 141, 141, 141, 146, 148, 150, 151, 161, 169, 171], "highest_longitudinal_frequency_at_gamma_cm-1": 173, "frequencies_at_zone_boundary_cm-1": {"q = (0, 1/2, 1/2)": [4, 4, 27, 27, 29, 29, 36, 36, 38, 38, 46, 46, 49, 49, 51, 51, 55, 55, 63, 63, 66, 66, 66, 66, 70, 70, 75, 75, 83, 83, 83, 83, 87, 87, 88, 88, 97, 97, 97, 97, 101, 101, 104, 104, 129, 129, 131, 131, 140, 140, 142, 142, 150, 150, 152, 152, 159, 159, 160, 160], "q = (0, 1/2, 0)": [6, 6, 27, 27, 29, 29, 36, 36, 38, 38, 45, 45, 49, 49, 50, 50, 56, 56, 62, 62, 65, 65, 67, 67, 70, 70, 76, 76, 83, 83, 84, 84, 86, 86, 87, 87, 97, 97, 97, 97, 98, 98, 107, 107, 130, 130, 130, 130, 140, 140, 142, 142, 149, 149, 152, 152, 159, 159, 160, 160], "q = (0, 0, 1/2)": [14, 14, 15, 15, 26, 26, 32, 32, 33, 33, 35, 35, 38, 38, 42, 42, 49, 49, 49, 49, 61, 61, 64, 64, 66, 66, 68, 68, 73, 73, 79, 79, 80, 80, 82, 82, 85, 85, 89, 89, 107, 107, 114, 114, 119, 119, 131, 131, 136, 136, 140, 140, 146, 146, 149, 149, 165, 165, 172, 172], "q = (1/2, 0, 0)": [20, 20, 27, 27, 28, 28, 31, 31, 34, 34, 34, 34, 39, 39, 44, 44, 48, 48, 51, 51, 55, 55, 64, 64, 64, 64, 65, 65, 73, 73, 77, 77, 79, 79, 84, 84, 84, 84, 96, 96, 108, 108, 115, 115, 125, 125, 127, 127, 137, 137, 143, 143, 145, 145, 155, 155, 160, 160, 168, 168], "q = (1/2, 0, 1/2)": [22, 22, 23, 23, 28, 28, 30, 30, 34, 34, 34, 34, 42, 42, 44, 44, 47, 47, 54, 54, 57, 57, 59, 59, 64, 64, 65, 65, 75, 75, 75, 75, 79, 79, 84, 84, 87, 87, 90, 90, 112, 112, 117, 117, 125, 125, 127, 127, 137, 137, 141, 141, 144, 144, 151, 151, 166, 166, 166, 166], "q = (1/2, 1/2, 1/2)": [28, 28, 28, 28, 35, 35, 35, 35, 40, 40, 40, 40, 50, 50, 50, 50, 58, 58, 58, 58, 64, 64, 64, 64, 74, 74, 74, 74, 84, 84, 84, 84, 86, 86, 86, 86, 96, 96, 96, 96, 102, 102, 102, 102, 131, 131, 131, 131, 143, 143, 143, 143, 153, 153, 153, 153, 157, 157, 157, 157], "q = (1/2, 1/2, 0)": [28, 28, 28, 28, 36, 36, 36, 36, 39, 39, 39, 39, 51, 51, 51, 51, 58, 58, 58, 58, 64, 64, 64, 64, 74, 74, 74, 74, 83, 83, 83, 83, 86, 86, 86, 86, 96, 96, 96, 96, 102, 102, 102, 102, 131, 131, 131, 131, 143, 143, 143, 143, 152, 152, 152, 152, 157, 157, 157, 157]}, "dispersion_cm-1": {"(ζ, 0, 0)": {"ζ = 0": [0, 0, 0, 24, 25, 27, 27, 34, 34, 36, 36, 38, 40, 43, 44, 46, 46, 48, 49, 49, 51, 60, 61, 62, 62, 68, 69, 71, 73, 77, 79, 79, 80, 80, 81, 84, 86, 86, 90, 97, 102, 106, 115, 119, 119, 120, 131, 131, 139, 141, 141, 141, 144, 148, 150, 151, 161, 161, 169, 171], "ζ = 1/4*": [12, 15, 17, 25, 26, 28, 29, 33, 34, 35, 36, 37, 39, 41, 41, 46, 47, 47, 47, 52, 52, 61, 62, 62, 67, 67, 67, 68, 70, 74, 77, 79, 80, 80, 81, 84, 85, 87, 92, 97, 104, 109, 115, 117, 121, 121, 130, 130, 135, 140, 142, 144, 144, 148, 152, 154, 159, 161, 168, 170], "ζ = 1/2": [20, 20, 27, 27, 28, 28, 31, 31, 34, 34, 34, 34, 39, 39, 44, 44, 48, 48, 51, 51, 55, 55, 64, 64, 64, 64, 65, 65, 73, 73, 77, 77, 79, 79, 84, 84, 84, 84, 96, 96, 108, 108, 115, 115, 125, 125, 127, 127, 137, 137, 143, 143, 145, 145, 155, 155, 160, 160, 168, 168]}, "(0, ζ, 0)": {"ζ = 0": [0, 0, 0, 24, 25, 27, 27, 34, 34, 36, 36, 38, 39, 43, 44, 45, 46, 46, 48, 49, 51, 60, 62, 62, 62, 68, 69, 71, 73, 79, 79, 79, 79, 80, 81, 83, 84, 86, 86, 90, 100, 106, 115, 119, 120, 131, 131, 131, 139, 141, 141, 141, 146, 148, 150, 151, 156, 161, 169, 171], "ζ = 1/4*": [24, 24, 24, 26, 29, 34, 36, 37, 38, 41, 42, 43, 46, 46, 48, 50, 51, 55, 59, 60, 62, 64, 65, 66, 69, 71, 72, 72, 73, 74, 74, 78, 80, 83, 83, 83, 91, 93, 98, 105, 105, 108, 108, 110, 124, 125, 131, 132, 140, 141, 141, 142, 144, 145, 150, 152, 156, 159, 160, 163], "ζ = 1/2": [6, 6, 27, 27, 29, 29, 36, 36, 38, 38, 45, 45, 49, 49, 50, 50, 56, 56, 62, 62, 65, 65, 67, 67, 70, 70, 76, 76, 83, 83, 84, 84, 86, 86, 87, 87, 97, 97, 97, 97, 98, 98, 107, 107, 130, 130, 130, 130, 140, 140, 142, 142, 149, 149, 152, 152, 159, 159, 160, 160]}, "(0, 0, ζ)": {"ζ = 0": [0, 0, 0, 24, 25, 27, 27, 34, 34, 34, 36, 36, 38, 43, 44, 45, 46, 48, 49, 49, 60, 61, 62, 62, 62, 68, 69, 71, 73, 75, 79, 79, 80, 80, 81, 84, 84, 86, 87, 90, 100, 106, 116, 119, 119, 120, 131, 131, 131, 140, 141, 141, 144, 146, 148, 150, 161, 169, 171, 173], "ζ = 1/4*": [8, 8, 14, 20, 21, 29, 30, 32, 33, 35, 36, 37, 38, 40, 43, 43, 48, 48, 49, 50, 60, 61, 62, 63, 64, 68, 69, 69, 73, 74, 79, 79, 80, 80, 80, 83, 84, 85, 88, 90, 102, 108, 114, 118, 119, 119, 131, 131, 133, 139, 141, 141, 145, 146, 149, 150, 162, 168, 171, 173], "ζ = 1/2": [14, 14, 15, 15, 26, 26, 32, 32, 33, 33, 35, 35, 38, 38, 42, 42, 49, 49, 49, 49, 61, 61, 64, 64, 66, 66, 68, 68, 73, 73, 79, 79, 80, 80, 82, 82, 85, 85, 89, 89, 107, 107, 114, 114, 119, 119, 131, 131, 136, 136, 140, 140, 146, 146, 149, 149, 165, 165, 172, 172]}}, "density_of_states": {"bin_width_cm-1": 10, "percent_of_modes": [0, 2, 6, 9, 10, 7, 9, 9, 10, 5, 5, 2, 4, 6, 8, 6, 3, 0]}, "mean_frequency_cm-1": 85, "mean_frequency_by_element_cm-1": {"Cd": 93, "In": 46, "Br": 95}, "debye_temperature_of_the_mean_frequency_K": 162, "widest_gap_cm-1": 0, "zero_point_energy_meV_per_atom": 15.7, "vibrational_free_energy_meV_per_atom": {"50 K": 13, "100 K": 3, "200 K": -32, "298 K": -80, "600 K": -271, "1000 K": -583}, "vibrational_entropy_J_per_K_mol_atoms": {"50 K": 12.5, "100 K": 25.6, "200 K": 41.6, "298 K": 51.3, "600 K": 68.6, "1000 K": 81.3}, "isochoric_heat_capacity_J_per_K_mol_atoms": {"50 K": 15.7, "100 K": 21.6, "200 K": 24.0, "298 K": 24.5, "600 K": 24.8, "1000 K": 24.9}, "isochoric_specific_heat_at_298_K_J_per_g_K": 0.263, "mean_on_site_force_constant_N_per_m": {"Cd": 73, "In": 17, "Br": 49}, "rms_displacement_along_one_axis_at_298_K_Å": null, "rms_displacement_along_one_axis_at_0_K_Å": null, "rms_displacement_by_axis_at_298_K_Å": null}, "structure": {"cell": {"a": 9.42, "b": 4.086, "c": 15.302}, "sites": [["Cd", "4c", 0.167, 0.25, 0.0558], ["In", "4c", 0.4547, 0.25, 0.8236], ["Br", "4c", 0.0237, 0.25, 0.8941], ["Br", "4c", 0.1639, 0.25, 0.4932], ["Br", "4c", 0.2893, 0.25, 0.2148]], "relaxed_in": "r²SCAN+rVV10", "starting_structure": "a calculated one from the Materials Project"}, "ground_state": {"method": "r²SCAN+rVV10", "program": "dft", "energy_above_hull_meV_per_atom": 0, "magnetic_order": "none"}, "notes_on_the_results": {"notes": ["No mode is imaginary at the wavevectors that were calculated. Between them the interpolation dips to 8i cm⁻¹ in a few modes, which is probably its own error. Calculated directly at q = (0, 2/5, 0), where it gave 7i, the lowest mode is 6 cm⁻¹.", "The mode of 4 cm⁻¹ at q = (0, 1/2, 1/2) is within the calculation's noise of zero, and so might be imaginary.", "The zone's boundary is listed only where a wave doubles the cell. The softest mode there has 75% of its kinetic energy on Br and 21% on In. Br moves furthest.", "The spectrum has no gap wider than 6 cm⁻¹.", "The displacements are unsettled and may be far off, and the sums at 50 to 200 K are less sure than the rest, since they rest on the longest waves, which the interpolation makes too soft."]}, "run_times": {"this_property": ["r²SCAN+rVV10 single point, 2 runs (20 atoms): 31 s (40 k-points) and 41 s (48 k-points) on 4 vCPUs (AMD EPYC).", "r²SCAN+rVV10 single point, 90 runs: from 16 s (20 atoms, 48 k-points) to 2.3 min (100 atoms, 8 k-points) on 16 vCPUs, summing to 77 min.", "r²SCAN DFPT permittivity and Born charges with their ground state (20 atoms, 36 k-points, further k-points of its own for the field's response): 38 s on 16 vCPUs (AMD EPYC).", "phonopy, phonon spectrum and thermal properties from given force constants (20 atoms): 4 s on 4 vCPUs (AMD EPYC).", "phonopy, phonon density of states from given force constants (20 atoms): 2 s on 4 vCPUs (AMD EPYC).", "phonopy, phonon dispersion from given force constants (20 atoms): 2 s on 4 vCPUs (AMD EPYC).", "Together these used 21 vCPU-hours."]}}